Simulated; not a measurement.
{"formula": "LaGaTe2", "space_group": "P2_1/m", "property": "self-trapping of a carrier as a small polaron", "of": {"carrier": "electron"}, "method": {"name": "r²SCAN+rVV10 supercell at one k-point, searched from several distortions in PBEsol, with the carrier's self-interaction avoided by taking its energy from an orbital of the distorted, neutral cell and its forces from a run with a twentieth of it", "program": "VASP 6.6.1, with our DFT code for the permittivities", "known_error": "In 34 cases in oxides and halides, of which only three were free holes, it agreed with measurement on whether a carrier traps itself."}, "notes": ["The values leave out spin–orbit coupling.", "The remaining notes are on the crystal's structure and ground state.", "The gap in r²SCAN+rVV10 is typically 20 to 30% too narrow, by our tests."], "values": {"trapping_energy_eV": 0.0}, "structure": {"cell": {"a": 6.293, "b": 4.503, "c": 8.839, "beta": 110.32}, "sites": [["La", "2e", 0.1359, 0.25, 0.2919], ["Ga", "2e", 0.2663, 0.25, 0.8125], ["Te", "2e", 0.7043, 0.25, 0.4207], ["Te", "2e", 0.7241, 0.25, 0.9306]], "relaxed_in": "r²SCAN+rVV10", "starting_structure": "a calculated one from the Alexandria database"}, "ground_state": {"method": "r²SCAN+rVV10", "program": "our DFT code", "energy_above_hull_meV_per_atom": 23, "magnetic_order": "none"}, "notes_on_the_results": {"notes": ["The supercell has 48 atoms, and its images lie 11.0 Å apart. In that cell, at one mean-value k-point, away from Γ, VASP relaxed two starting distortions with PBEsol, in which none bound the electron, and then the likeliest of them with r²SCAN+rVV10. In r²SCAN+rVV10, at that k-point, the undistorted cell's lowest empty orbital is 68% on La, 18% on Ga and 14% on Te, counting only what lies within spheres about the atoms, which would miss much of it if it is s-like.", "No self-trapped electron was found. From the likeliest starting structure it spread too far to count as localised in both functionals, even when the forces that it exerts on the atoms were artificially increased. So the trapping energy is given as 0. A large polaron, wider than the cell, isn't ruled out.", "A starting distortion around a single atom was calculated for La and Ga, and for no other element. Much of the conduction-band bottom lies on La, whose 4f levels r²SCAN+rVV10 puts too low, so the result is less certain than usual."]}, "run_times": {"this_property": ["Our DFT code, r²SCAN single point, 2 runs (8 atoms): 6 s (36 k-points) and 18 s (160 k-points) on 4 vCPUs (Intel Xeon).", "Our DFT code, r²SCAN single point with band energies, 4 runs (8 atoms, 36 k-points): from 8 s (bands at 20 k-points) to 18 s (bands at 110 k-points) on 4 vCPUs, summing to 52 s.", "Our DFT code, r²SCAN single point with band energies (8 atoms, 36 k-points, bands at 46 k-points): 5 s on 16 vCPUs (AMD EPYC).", "Our DFT code, r²SCAN DFPT Γ-point phonons, permittivity and Born charges with their ground state (8 atoms, 96 k-points, 288-point k-mesh for the density and further k-points of its own for the field's response): 99 s on 16 vCPUs (AMD EPYC)."]}}